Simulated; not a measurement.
{"formula": "La4Au2N", "space_group": "I4/mmm", "property": "Mössbauer parameters", "of": {"nucleus": "197Au"}, "method": {"name": "r²SCAN", "program": "dft", "known_error": "Those of linear gold(I) were 11 to 38% too small, and those of square-planar gold(III) up to 1.9 mm/s off, most of all where the measured one is near zero."}, "notes": ["Spin–orbit coupling is left out, which can move the gradients at and beside Au. In our tests it moved some heavy elements' by next to nothing, and Bi's in Bi₂Se₃ by over half.", "The line was fitted to shifts from −1.47 to +2.45 mm/s, so one outside that range may be further off."], "values": {"sites": {"Au": {"isomer_shift_mm_per_s": null, "quadrupole_splitting_mm_per_s": 4.12, "Vzz_1e21_V_per_m2": 38.8, "asymmetry": 0, "Vzz_axis": "along c (towards a neighbouring La)"}}}, "structure": {"cell": {"a": 5.077, "c": 14.956}, "sites": [["La", "4c", 0, 0.5, 0], ["La", "4e", 0, 0, 0.1769], ["Au", "4e", 0, 0, 0.3721], ["N", "2a", 0, 0, 0]], "relaxed_in": "r²SCAN", "starting_structure": "a calculated one from the Alexandria database"}, "ground_state": {"method": "r²SCAN", "program": "dft", "energy_above_hull_meV_per_atom": 56, "magnetic_order": "none"}, "notes_on_the_results": {"notes": ["The parameters are for atoms at rest. Velocities are for the γ ray of 77.3 keV. The splitting has the sign of eQVzz, for the ground level's tabulated quadrupole moment Q of +547 mb (Stone, IAEA, INDC(NDS)-0833, 2021).", "At Au the isomer shift comes out as +7.15 mm/s.", "By Löwdin's projections in the DFT code, Au's d orbitals hold 9.55 electrons, and dxy + dx²−y² − (dxz + dyz)/2 − dz² is +0.03, with z along the axis of Vzz. These counts move charge from anions to cations, so they compare only between sites with like neighbours, and to about 0.03 electron. A positive imbalance makes Vzz more positive, but uneven p orbitals, which aren't counted, often outweigh it.", "The isomer shift is against a source in Pt, from the density at the nucleus by a straight line that is fitted to the measured shifts of 12 sites. It misses those by nearly a fifth of their range, so the shift isn't given as a value."]}, "run_times": {"this_property": ["r²SCAN single point with electric field gradients (7 atoms, 2,048 k-points): 98 s on 4 vCPUs (Intel Xeon).", "r²SCAN single point with electric field gradients on a coarser k-mesh as a check (7 atoms, 972 k-points): 24 s on 4 vCPUs (Intel Xeon).", "r²SCAN single point (7 atoms, 512 k-points): 14 s on 4 vCPUs (AMD EPYC).", "Together these used 9.1 vCPU-minutes."]}}